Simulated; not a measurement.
{"formula": "HfFeRuAl", "space_group": "F-43m", "property": "plasma frequency and Fermi velocity", "method": {"name": "r²SCAN", "program": "The DFT code and BoltzTraP2 26.3.1", "known_error": "In our tests on 28 metals, its plasma frequencies missed the measured ones by 13% in the median and were mostly too high, most of all in the magnets Fe and FeSn, at 1.7 and 2.6 times the measured."}, "notes": ["BoltzTraP2 interpolated the bands from 556 irreducible k-points. The sums over the Fermi surface are at 300 K, without spin–orbit coupling, averaged over magnetic domains. The plasma frequency is Drude's, unscreened. All electrons are taken to have one mean free path λ, which isn't calculated. Correlations that make electrons heavier are left out.", "These are the figures of the magnetic order that is given, and can change much with that order.", "The remaining notes are on the crystal's structure and ground state.", "r²SCAN puts the magnetic metals Cr, Fe and Co too low in energy beside many of their compounds, so one that has been made can seem unstable, most of all where that element is among its competing phases.", "r²SCAN can give a metal moments that are too large, or that the real one lacks, and can choose the wrong order."], "caution": "Some of these results are doubtful; see the notes after them.", "values": {"plasma_frequency_eV": 1.45, "rms_fermi_velocity_1e5_m_per_s": 2.53, "resistivity_times_mean_free_path_1e-16_ohm_m2": 76.4}, "structure": {"cell": {"a": 6.178}, "sites": [["Hf", "4a", 0, 0, 0], ["Fe", "4c", 0.25, 0.25, 0.25], ["Ru", "4d", 0.75, 0.75, 0.75], ["Al", "4b", 0.5, 0.5, 0.5]], "relaxed_in": "r²SCAN", "starting_structure": "a calculated one from the Open Quantum Materials Database"}, "ground_state": {"method": "r²SCAN", "program": "dft", "energy_above_hull_meV_per_atom": 116, "magnetic_order": "antiferromagnetic"}, "notes_on_the_results": {"notes": ["On their own k-mesh, these sums have 0.19 states per eV and atom at the Fermi level.", "In this method it has few carriers, whose number rests on a slight overlap of the bands, so these figures are only rough.", "The remaining notes are on the crystal's structure and ground state.", "A non-collinear magnetic order, of which none was calculated, is likely to be lower.", "In its magnetic order, a distortion strains the crystal by up to 2.8%, which is averaged out in the structure that is given."]}, "run_times": {"this_property": ["r²SCAN single point with band energies, 8 runs (16 atoms, 392 k-points, spin-polarised): from 48 s (bands at 46 k-points) to 2.8 min (bands at 320 k-points) on 16 vCPUs (AMD EPYC), summing to 14 min.", "BoltzTraP2, band interpolation and Boltzmann transport, 4 runs (16 atoms, 20 bands): from 4 s (46 irreducible k-points) to 7 s (556 irreducible k-points) on 4 vCPUs (AMD EPYC), summing to 21 s.", "Together these used 3.9 vCPU-hours."]}}